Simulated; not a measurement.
{"formula": "Ge3Ir2S3", "space_group": "R-3", "property": "point defect", "of": {"defect": "F on S's site", "site": ["S", "18f", 0.0251, 0.1881, 0.8348]}, "method": {"name": "r²SCAN supercell at one k-point, searched from several starting structures in PBEsol, corrected for its size, and set against HSE06's band edges", "program": "VASP 6.6.1, with our DFT code for the band edges and the permittivity, and pydefect 0.10.1 for the correction"}, "notes": ["F₂ is taken as no richer than at 1000 K and 1 bar, and all else is at 0 K.", "The remaining notes are on the crystal's structure and ground state.", "The gap in r²SCAN is typically 20 to 30% too narrow, by our tests."], "caution": "Some of these results are doubtful; see the notes after them.", "structure": {"cell": {"a": 11.768, "c": 14.482}, "sites": [["Ge", "18f", 0.0168, 0.1781, 0.3399], ["Ge", "18f", 0.0588, 0.6, 0.6027], ["Ir", "6c", 0, 0, 0.2482], ["Ir", "18f", 0.0004, 0.4987, 0.7528], ["S", "18f", 0.0251, 0.1881, 0.8348], ["S", "18f", 0.0508, 0.596, 0.0958]], "relaxed_in": "r²SCAN", "starting_structure": "a calculated one from the Open Quantum Materials Database"}, "values": {"host_band_gap_eV": 1.59, "stable_charges": [1, -1], "further_charges_may_be_stable": true, "transition_levels": [{"charges": "+1/-1", "above_valence_band_eV": 0.92, "below_conduction_band_eV": 0.67}], "formation_energy_with_fermi_level_at_valence_band_top_eV": {"+1": 1.09, "0": 2.12, "-1": 2.94, "-3": 6.26}, "formation_energy_with_fermi_level_in_mid_gap_eV": 1.89, "growth_for_these_energies": {"favours_the_defect": "most", "chemical_potentials_from_elements_at_0_K_eV": {"F": -3.1, "S": -0.96}, "in_equilibrium_with": ["solid GeIrS from Alexandria", "solid Ge₃F₈ from the Materials Project", "solid Ir₄Ge₅ from the Materials Project"]}, "capture_of_a_carrier": {"charge_before": -1, "captures": "hole", "zero_phonon_line_eV": 0.82, "relaxation_energy_eV": 0.42, "mean_phonon_energy_meV": 17, "huang_rhys_factor": 24.5, "classical_barrier_to_nonradiative_capture_eV": 0.09, "emission_peak_if_radiative_eV": 0.4, "emission_width_at_300_K_eV": 0.35}}, "ground_state": {"method": "r²SCAN", "program": "our DFT code", "energy_above_hull_meV_per_atom": 0, "magnetic_order": "none"}, "notes_on_the_results": {"notes": ["Charges from +1 to −3 were calculated, in a supercell of 64 atoms whose images lie 11.8 Å apart. There, at one mean-value k-point, away from Γ, VASP relaxed 22 defect structures with PBEsol, and then, with r²SCAN, the best at each charge that the defect held. A relaxation stops, often at its first step in the second functional, once it is predicted to gain under 4 meV more in the first or 8 meV in the second, and that gain is counted. One that runs out of steps may have up to 50 meV left. The size correction (after Kumagai and Oba) uses a static permittivity of 16.6 to 17.0 by axis. Of two sites it is on the one that is lowest at a charge of +1, by 0.09 eV in PBEsol. Its other charges were started only there, and on another site its levels may differ.", "Aligned by the mean electrostatic potential, HSE06's valence-band top lies 0.20 eV below r²SCAN's, and its conduction-band bottom 0.20 eV above r²SCAN's, whose gap is 1.19 eV with the supercell's settings. These values leave out spin–orbit coupling, which hardly changes the ground state's gap. Unless it is said below, a deep level stays put while those edges move, so its depth changes by that edge's shift.", "The level (+1/−1) takes more than one electron at once (negative U), and there the charge 0 lies 0.10 eV higher.", "At a charge of +1, it has 1 Ge at 1.97 Å and 1 Ir at 2.46 Å, where S had 2 Ge at 2.37 to 2.57 Å and 2 Ir at 2.40 to 2.43 Å (of which 1 Ge is now 3.17 Å away and 1 Ir is now 2.68 Å away), and lies 0.5 Å off the site. At a charge of −1, it has 1 Ge at 1.90 Å, where S had 2 Ge at 2.37 to 2.57 Å and 2 Ir at 2.40 to 2.43 Å (of which 1 Ge is now 2.71 Å away and 2 Ir are now 2.75 to 2.79 Å away), and lies 0.9 Å off the site.", "At a charge of −1 the defect can capture a hole from the valence-band top, which frees 0.82 eV. The atoms then move, by 6.2 amu^½ Å in mass-weighted distance, and give 0.42 eV to phonons, so the emission peaks at 0.40 eV. Of that relaxation, 0.04 eV is the correction for the cell's size, mostly for the ions' polarisation beyond it. The motion and its forces are only those within the cell. By the forces that set off that motion, the phonons' mean energy is 17 meV, and so the Huang–Rhys factor is 24. That makes the band 0.20 eV wide at half its height in the cold, and 0.35 eV at 300 K. The two states' parabolas cross 0.09 eV up, which is the classical barrier to capture without light. Any error in HSE06's gap passes into these energies. This capture is at the level (0/−1), 0.82 eV above the valence-band top and 0.77 eV below the conduction-band bottom. That isn't among the levels above, since the state at a charge of 0 misses being stable by 0.10 eV where it comes nearest. In that state, with one unpaired electron and 32% of the atoms' spin on two Ir, it has 2 Ge at 2.02 to 2.22 Å, where S had 2 Ge at 2.37 to 2.57 Å and 2 Ir at 2.40 to 2.43 Å (of which 2 Ir are now 2.85 to 2.90 Å away), and lies 0.6 Å off the site. Stiff modes rule the phonons' mean energy, so the Huang–Rhys factor is a lower bound. In our tests in GaN, this method's emission peaks were 0.15 to 0.9 eV too low.", "These further numbers aren't settled. A state at a charge of −2 isn't counted, since a carrier is too loosely held for this method to be trusted on its energy. If it is counted, then by r²SCAN's own states, at +1, 0, −1, −2 and −3, (−1/−2) lies 0.04 eV below the conduction-band bottom. A carrier in a wide orbital is counted from its band edge there, and moves with it from r²SCAN to HSE06. The energy of so spread an electron depends on the cell. At its one k-point, the perfect crystal's lowest empty level lies 0.12 eV above the conduction-band bottom.", "At a charge of −3, where it isn't stable, the last carriers may be the band's own, which only so small a cell holds near the defect. Only the nearest neighbours are listed, so longer bonds may be left out."], "on_the_method": {"known_error": "Twenty donors' levels were 0.15 eV from measured ones on average, but the seven deeper than 0.1 eV were 0.4 off and the worst 1.4; formation energies were 0.5 eV off for Schottky and Frenkel pairs, nearly all in halides, and a like calculation of neutral oxygen vacancies was 0.8 eV off."}}, "run_times": {"this_property": ["Our DFT code, HSE06 single point with band energies (32 atoms, 32 k-points, bands at 1 k-point): 3.4 min on 32 vCPUs (AMD EPYC).", "Our DFT code, r²SCAN single point with band energies (32 atoms, 32 k-points, bands at 4 k-points): 11 s on 16 vCPUs (AMD EPYC).", "Our DFT code, r²SCAN DFPT Γ-point phonons, permittivity and Born charges with their ground state (32 atoms, 54 k-points, further k-points of its own for the field's response): 12 s on one H100 GPU.", "pydefect, finite-size charge corrections, 25 runs: 1 to 3 s each on 4 vCPUs (AMD EPYC), summing to 54 s.", "Its runs, timed or not, include those on the perfect crystal, and any on an element, but not those behind its hull of competing phases."]}}